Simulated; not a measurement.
{"formula": "Tl2S5", "space_group": "P2_12_12_1", "property": "spin–orbit splittings at the band edges", "method": {"name": "r²SCAN with spin–orbit coupling", "program": "dft", "known_error": "In our tests on 11 semiconductors with no atom heavier than tellurium, r²SCAN's split-off energies were typically 5% under the measured ones (in Carrier and Wei, arXiv:cond-mat/0403409), while its gaps are usually too narrow, and its spin splittings have had only one test against measurement (Sakano et al., arXiv:1205.3005)."}, "notes": ["The bands, and so the gap, were made self-consistent with spin–orbit coupling, with no atom moved.", "Coordinates of k are in the reciprocal axes of the conventional cell.", "The remaining notes are on the crystal's structure and ground state.", "The gap in r²SCAN+rVV10 is typically 20 to 30% too narrow, by our tests."], "values": {"r²SCAN_gap_without_the_coupling_eV": 1.84, "r²SCAN_gap_with_the_coupling_eV": 1.75, "valence_top_at": "near k = (0, 0.37, 0)", "conduction_bottom_at": "near k = (0.33, 0, 0)", "valence_spin_splitting_meV": 40, "conduction_spin_splitting_meV": 52}, "measured": ["Measured on Tl2S5 (phase not stated): band gap 1.5 eV."], "structure": {"cell": {"a": 6.53, "b": 6.656, "c": 16.552}, "sites": [["Tl", "4a", 0.075, 0.2047, 0.3516], ["Tl", "4a", 0.1635, 0.4018, 0.9684], ["S", "4a", 0.0683, 0.7473, 0.327], ["S", "4a", 0.0745, 0.6211, 0.6997], ["S", "4a", 0.082, 0.3687, 0.6247], ["S", "4a", 0.0759, 0.9339, 0.9792], ["S", "4a", 0.2692, 0.8312, 0.6493]], "relaxed_in": "r²SCAN+rVV10", "starting_structure": "a measured one from the Crystallography Open Database"}, "ground_state": {"method": "r²SCAN+rVV10", "program": "dft", "energy_above_hull_meV_per_atom": 0, "magnetic_order": "none"}, "notes_on_the_results": {"notes": ["Without the coupling, neither edge is a threefold level that lies clear of the other bands, so no split-off energy is given.", "Spins at the valence edge: the band's two branches lie 40 meV apart. The edge lies 0.118 Å⁻¹ from the zone-boundary point k = (0, 0.5, 0), where time reversal makes them meet, and 48 meV higher than the band there. That is more than the splitting, so the edge has been moved by something else, and no linear coefficient describes it. Close to that point the band's branches part by 2αk, with α of 0.86 eV Å along [0 1 0] and next to nothing across it, which doesn't count as the edge's.", "Spins at the conduction edge: the band's two branches lie 52 meV apart. The edge lies 0.160 Å⁻¹ from the zone-boundary point k = (0.5, 0, 0), where time reversal makes them meet, and 84 meV lower than the band there. That is more than the splitting, so the edge has been moved by something else, and no linear coefficient describes it. Close to that point the band's branches part by 2αk, with α of 0.80 eV Å along [1 0 0] and next to nothing across it, which doesn't count as the edge's."]}, "run_times": {"this_property": ["r²SCAN single point (28 atoms, 18 k-points): 31 s on 4 vCPUs (AMD EPYC).", "r²SCAN single point (28 atoms, 60 k-points): 51 s on 16 vCPUs (AMD EPYC).", "r²SCAN single point with band energies, 3 runs (28 atoms, 18 k-points): from 18 s (bands at 16 k-points) to 36 s (bands at 43 k-points) on 16 vCPUs (AMD EPYC), summing to 81 s.", "r²SCAN+SOC single point with band energies (28 atoms, 18 k-points, with a search for the band edges over many further k-points): 4.0 min on 16 vCPUs (AMD EPYC).", "Together these used 1.7 vCPU-hours."]}}